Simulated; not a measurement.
{"formula": "Fe2Ni9Al", "space_group": "P4/mmm", "property": "magnetocrystalline anisotropy and orbital moments", "method": {"name": "r²SCAN with spin–orbit coupling, in the projected form, by second variation, summed by tetrahedra", "program": "dft", "known_error": "On 20 ferromagnetic metals in our tests, given their measured structures and orders, it had the measured easy direction for 16 and the anisotropy constant within a factor of two for 10, but another order can reverse its sign. r²SCAN has no unique form for spins that can tilt. On 60 random magnets with small cells, in the DFT code but with smearing, older PAW data and coarser k-meshes, the spin–orbit part in its multicollinear form, which we trust less, differed from the projected form's by a median of 21%, and had the other sign for 6. In the projected form, second variation came within 10% of self-consistent runs for 56 of the 58 of those that had both."}, "notes": ["The anisotropy is for 0 K, and includes the dipolar energy. We haven't tested the orbital moments against measurements.", "An element's sites are numbered as they come in the structure.", "The remaining notes are on the crystal's structure and ground state.", "r²SCAN can give a metal moments that are too large, or that the real one lacks, and can choose the wrong order."], "caution": "Some of these results are doubtful; see the notes after them.", "structure": {"cell": {"a": 3.52, "c": 10.552}, "sites": [["Fe", "2g", 0, 0, 0.3332], ["Ni", "1c", 0.5, 0.5, 0], ["Ni", "2e", 0, 0.5, 0.5], ["Ni", "2h", 0.5, 0.5, 0.3341], ["Ni", "4i", 0, 0.5, 0.1693], ["Al", "1a", 0, 0, 0]], "relaxed_in": "r²SCAN", "starting_structure": "a calculated one from the Alexandria database"}, "values": {"anisotropy_constant_MJ_per_m3": -0.13, "anisotropy_energy_meV_per_magnetic_atom": -0.011, "easy_plane_at_right_angles_to": "c", "direction_is_clear_of_the_k_point_error": true, "field_that_turns_it_out_of_the_plane_T": 0.31, "spin_magnetisation_T": 1.05, "orbital_moments_μB": {"spins along c": {"Fe": 0.051, "Ni1": 0.018, "Ni2": 0.045, "Ni3": 0.043, "Ni4": 0.034}, "spins along a": {"Fe": 0.049, "Ni1": 0.026, "Ni2": 0.045, "Ni3": 0.041, "Ni4": 0.033}}}, "ground_state": {"method": "r²SCAN", "program": "dft", "energy_above_hull_meV_per_atom": 0, "magnetic_order": "ferromagnetic"}, "notes_on_the_results": {"notes": ["Spin–orbit coupling is added to the collinear state by second variation. In r²SCAN the spin moments within atomic spheres are Fe 3.20, Ni1 0.46, Ni2 0.83, Ni3 0.78, Ni4 0.63, Al −0.04 μB. The magnetic atoms are taken to be those of Fe, Ni2, Ni3 and Ni4.", "The spins lie in the plane at right angles to c. Along c they cost 0.0106 meV per magnetic atom more, so K = −0.130 MJ/m³, to within about 0.029 from the k-points and how they are summed.", "In meV per magnetic atom, the energy along a less that along c is made of −0.0012 from spin–orbit coupling in second variation with smearing, −0.0011 from removing the smearing and −0.0082 from the dipolar fields between the atoms (without a sample's shape). Half the change in each element's spin–orbit energy is Fe +0.0072, Ni −0.0084, Al +0.0000. That splits what two elements cause together equally between them, and would add up to the first part if second order were exact. The shares leave out what removing the smearing adds, so they are at best a rough guide to which element causes the anisotropy.", "Orbital moments are means over a site's atoms, projected on orthogonalised (Löwdin) atomic orbitals, in second variation, and positive where parallel to the atom's spin.", "As a magnet it has no easy axis, and so no magnetic hardness.", "The elements' parts nearly cancel, so second variation may be far off a self-consistent result.", "The dipolar part is summed over the spin density of the run without spin–orbit coupling. It leaves out each atom's field on itself, taking an atom to be all the points that lie nearest to it.", "In its projected form, r²SCAN sees the spin density only along the direction that is being tested, so a tilt of the spins away from that direction has no exchange field.", "The finest k-mesh has 2,304 points. The directions' energies are summed on it by tetrahedra, which have no smearing but converge more slowly with the k-mesh. The density, the spin and orbital moments and the elements' shares have a Gaussian smearing of 0.1 eV. The PAW data and the cutoff, of 561 eV, are the defaults of the DFT code."]}, "run_times": {"this_property": ["r²SCAN single point (12 atoms, 288 k-points, spin-polarised): 26 s on 4 vCPUs (Intel Xeon).", "NumPy and SciPy, dipolar sum over the spin density: 6 s on 4 vCPUs (Intel Xeon).", "r²SCAN single point with force-theorem magnetic anisotropy, continued from the converged state (12 atoms, 288 k-points, 2,304-point k-mesh for the non-self-consistent bands, spin-polarised): 4.1 min on 4 vCPUs (Intel Xeon).", "Together these used 18 vCPU-minutes."]}}